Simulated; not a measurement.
{"formula": "Mg12In3Bi", "space_group": "P4/mmm", "property": "electric field gradients and quadrupole couplings", "method": {"name": "r²SCAN", "program": "dft", "known_error": "In our tests on 74 crystals, 83 quadrupole couplings of various elements lay typically 10% from the measured ones, and within 25% four times in five, though small ones can be far off."}, "notes": ["The gradients are for atoms at rest. Vzz is the tensor's principal value of largest size. A coupling is the size of eQVzz/h, for the isotope's tabulated quadrupole moment Q (Stone, IAEA, INDC(NDS)-0833, 2021, and for Bi arXiv:2503.19488). A site's number counts its element's sites in the structure's order. The gradients are calculated with harder PAW data than usual, which can change the gradients at elements other than Bi by about a tenth.", "Spin–orbit coupling is left out, which can move the gradients at and beside In and Bi. In our tests it moved some heavy elements' by next to nothing, and Bi's in Bi₂Se₃ by over half."], "caution": "Some of these results are doubtful; see the notes after them.", "values": {"sites": {"Mg1": {"Vzz_1e21_V_per_m2": null}, "Mg2": {"Vzz_1e21_V_per_m2": -0.64, "asymmetry": 0.0, "isotope": "25Mg", "quadrupole_coupling_size_MHz": 3.08, "highest_NQR_line_MHz": 0.923}, "Mg3": {"Vzz_1e21_V_per_m2": null}, "Mg4": {"Vzz_1e21_V_per_m2": null}, "Mg5": {"Vzz_1e21_V_per_m2": -0.44, "asymmetry": 0.36, "isotope": "25Mg", "quadrupole_coupling_size_MHz": 2.13, "highest_NQR_line_MHz": 0.624}, "In1": {"Vzz_1e21_V_per_m2": null}, "In2": {"Vzz_1e21_V_per_m2": -1.5, "asymmetry": 0.0, "isotope": "115In", "quadrupole_coupling_size_MHz": 28.0, "highest_NQR_line_MHz": 4.67}, "Bi": {"Vzz_1e21_V_per_m2": 5.32, "asymmetry": 0.0, "Vzz_axis": "along c", "isotope": "209Bi", "quadrupole_coupling_size_MHz": 54.3, "highest_NQR_line_MHz": 9.05}}}, "structure": {"cell": {"a": 4.473, "c": 18.094}, "sites": [["Mg", "1a", 0, 0, 0], ["Mg", "1b", 0, 0, 0.5], ["Mg", "2g", 0, 0, 0.2459], ["Mg", "4i", 0, 0.5, 0.1233], ["Mg", "4i", 0, 0.5, 0.3672], ["In", "1c", 0.5, 0.5, 0], ["In", "2h", 0.5, 0.5, 0.2464], ["Bi", "1d", 0.5, 0.5, 0.5]], "relaxed_in": "r²SCAN", "starting_structure": "a calculated one from the Alexandria database"}, "ground_state": {"method": "r²SCAN", "program": "dft", "energy_above_hull_meV_per_atom": 21, "magnetic_order": "none"}, "notes_on_the_results": {"notes": ["In 10²¹ V/m², Vzz comes out as −0.23 (asymmetry 0.00) at Mg1, −0.06 (asymmetry 0.00) at Mg3, −0.17 (asymmetry 0.58) at Mg4 and −1.66 (asymmetry 0.00) at In1. That isn't given as a value, since it changes much with the k-points.", "At Bi, a coarser mesh of k-points changes the gradient by 12%.", "By Löwdin's projections, Bi's p orbital along the axis of Vzz holds 1.53 electrons, and the two across it 1.55 each on average. These counts move charge from anions to cations, so they compare only between sites with like neighbours, and to about 0.03 electron. In our tests an imbalance of under 0.2 electron followed the gradient poorly.", "At Mg2, Mg5 and In2, a coarser mesh of k-points may change the gradient by up to a quarter, or by 0.04 × 10²¹ V/m² where it is small."]}, "run_times": {"this_property": ["r²SCAN single point with electric field gradients (16 atoms, 512 k-points, 800 eV cutoff): 35 s on 16 vCPUs (AMD EPYC).", "r²SCAN single point with electric field gradients (16 atoms, 256 k-points, 800 eV cutoff): 70 s on 4 vCPUs (AMD EPYC).", "r²SCAN single point (16 atoms, 676 k-points): 29 s on 16 vCPUs (AMD EPYC).", "Together these used 22 vCPU-minutes."]}}